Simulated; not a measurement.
{"formula": "C10H24ClGaN2O2", "space_group": "P-1", "property": "spin–orbit splittings at the band edges", "method": {"name": "r²SCAN with spin–orbit coupling", "program": "dft", "known_error": "In our tests on 11 semiconductors with no atom heavier than tellurium, r²SCAN's split-off energies were typically 5% under the measured ones (in Carrier and Wei, arXiv:cond-mat/0403409), while its gaps are usually too narrow, and its spin splittings have had only one test against measurement (Sakano et al., arXiv:1205.3005)."}, "notes": ["The bands, and so the gap, were made self-consistent with spin–orbit coupling, with no atom moved.", "The crystal has an inversion, which with time reversal keeps every level twofold, so no band's spins are split.", "Coordinates of k are in the reciprocal axes of the conventional cell.", "The remaining notes are on the crystal's structure and ground state.", "In a crystal of molecules, the gap in r²SCAN+rVV10 was typically 35 to 45% narrower than by G₀W₀ in our tests."], "structure": {"cell": {"a": 7.64, "b": 7.854, "c": 11.77, "alpha": 99.13, "beta": 92.01, "gamma": 103.05}, "sites": [["N", "2i", 0.2151, 0.2237, 0.217], ["N", "2i", 0.2627, 0.1384, 0.7131], ["H", "2i", -0.0144, 0.7867, 0.9931], ["H", "2i", 0.0554, 0.4039, 0.2568], ["H", "2i", 0.1188, 0.5209, 0.9404], ["H", "2i", 0.1275, 0.621, 0.4513], ["H", "2i", 0.1461, 0.2033, 0.564], ["H", "2i", 0.181, 0.9475, 0.4848], ["H", "2i", 0.1998, 0.4531, 0.1455], ["H", "2i", 0.1895, 0.3717, 0.6878], ["H", "2i", 0.2305, 0.0876, 0.0482], ["H", "2i", 0.2416, 0.6297, 0.5868], ["H", "2i", 0.2461, 0.6343, 0.8401], ["H", "2i", 0.2601, 0.3625, 0.3869], ["H", "2i", 0.283, 0.7214, 0.9902], ["H", "2i", 0.3219, 0.3297, 0.8636], ["H", "2i", 0.3606, 0.7198, 0.4743], ["H", "2i", 0.3714, 0.3239, 0.6073], ["H", "2i", 0.3608, 0.9132, 0.713], ["H", "2i", 0.3977, 0.0753, 0.1526], ["H", "2i", 0.3947, 0.2079, 0.3512], ["H", "2i", 0.4116, 0.2762, 0.0977], ["H", "2i", 0.3973, 0.1335, 0.8703], ["H", "2i", 0.4454, 0.4129, 0.2989], ["H", "2i", 0.4581, 0.0457, 0.6112], ["H", "2i", 0.515, 0.2936, 0.7906], ["Ga", "2i", 0.0089, 0.9777, 0.7501], ["C", "2i", 0.0412, 0.7596, 0.9088], ["C", "2i", 0.1118, 0.3456, 0.1801], ["C", "2i", 0.1873, 0.8781, 0.5586], ["C", "2i", 0.1808, 0.6519, 0.921], ["C", "2i", 0.2328, 0.7016, 0.5152], ["C", "2i", 0.2408, 0.2666, 0.6382], ["C", "2i", 0.3195, 0.1617, 0.1228], ["C", "2i", 0.3364, 0.308, 0.3199], ["C", "2i", 0.3323, 0.993, 0.6495], ["C", "2i", 0.3825, 0.2297, 0.8157], ["O", "2i", 0.0187, 0.8481, 0.6059], ["O", "2i", 0.1229, 0.9218, 0.8754], ["Cl", "2i", 0.138, 0.8065, 0.2322]], "relaxed_in": "r²SCAN+rVV10", "starting_structure": "a measured one from the Crystallography Open Database"}, "values": {"r²SCAN_gap_without_the_coupling_eV": 5.28, "r²SCAN_gap_with_the_coupling_eV": 5.28, "valence_top_at": "zone-boundary point k = (0.5, −0.5, 0)", "conduction_bottom_at": "Γ", "valence_spin_splitting_meV": 0, "valence_spin_splitting_coefficient_α_eV_Å": 0, "conduction_spin_splitting_meV": 0, "conduction_spin_splitting_coefficient_α_eV_Å": 0}, "ground_state": {"method": "r²SCAN+rVV10", "program": "dft", "energy_above_hull_meV_per_atom": 130, "magnetic_order": "none"}, "notes_on_the_results": {"notes": ["Without the coupling, neither edge is a threefold level that lies clear of the other bands, so no split-off energy is given.", "The remaining notes are on the crystal's structure and ground state.", "Its volume ends 6% smaller than in the measured structure from which it began. The calculation leaves out thermal and zero-point expansion."]}, "run_times": {"this_property": ["r²SCAN single point, 2 runs (80 atoms): 8 s (18 k-points) and 25 s (64 k-points) on 16 vCPUs (AMD EPYC).", "r²SCAN single point with band energies, 2 runs (80 atoms, 18 k-points): 29 s (bands at 94 k-points) and 37 s (bands at 52 k-points) on 16 vCPUs.", "r²SCAN+SOC single point with band energies (80 atoms, 18 k-points, with a search for the band edges over many further k-points): 34 s on 16 vCPUs (AMD EPYC).", "Together these used 35 vCPU-minutes."]}}